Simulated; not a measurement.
{"formula": "CuZn2F6", "space_group": "Pnnm", "property": "a calculation that gave no result", "of": {"calculation": "magnetocrystalline anisotropy", "settings": {"functional": "r2SCAN", "self-consistent": false}}, "method": {"name": "magnetocrystalline anisotropy, for the crystal as relaxed in r²SCAN+U (U = 3 eV on Cu)", "program": "dft"}, "notes": ["The remaining notes are on the crystal's structure and ground state.", "In our tests on five chlorides and bromides, the gap in r²SCAN with a U was up to 1.5 eV too narrow. We have tested no fluoride, whose gap may be several eV too narrow.", "r²SCAN+U can choose the wrong magnetic order, or give one to a crystal that really has none."], "caution": "The crystal's structure or ground state is in some doubt; see the notes after the results.", "structure": {"cell": {"a": 4.731, "b": 5.186, "c": 8.841}, "sites": [["Cu", "2a", 0, 0, 0], ["Zn", "4f", 0, 0.5, 0.1883], ["F", "4g", 0.1917, 0.3185, 0], ["F", "8h", 0.2383, 0.8248, 0.1706]], "relaxed_in": "r²SCAN+U (U = 3 eV on Cu)", "starting_structure": "a calculated one from the Alexandria database"}, "ground_state": {"method": "r²SCAN+U", "program": "dft", "energy_above_hull_meV_per_atom": 37, "magnetic_order": "ferromagnetic", "kind_of_order_is_decided_in_this_method": false}, "notes_on_the_results": {"notes": ["The anisotropy is not settled, since second variation couldn't be solved, and self-consistent runs alone aren't made for an order of so low a symmetry. The finest k-mesh has 48 points, with a smearing of 0.05 eV.", "The remaining notes are on the crystal's structure and ground state.", "The crystal's relaxation began in space group P2_1/c with 18 atoms in the primitive cell, and ended within 0.03 Å of the higher symmetry of space group Pnnm.", "Another structure of this formula, one from Alexandria in space group P4_2/mnm, lies 24 meV per atom below the crystal.", "The magnetic order is undecided, since the lowest states are too close to rank with confidence."]}, "run_times": {"this_calculation": ["r²SCAN single point with force-theorem magnetic anisotropy, stopped by an error (18 atoms, 48 k-points, spin-polarised): 27 s on 16 vCPUs (AMD EPYC).", "r²SCAN single point (18 atoms, 48 k-points, spin-polarised): 43 s on 4 vCPUs (AMD EPYC).", "pymatgen, Ewald sums of magnetic dipoles: 1 s on 4 vCPUs (AMD EPYC).", "Together these used 10 vCPU-minutes."]}}